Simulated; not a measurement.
{"material": "amorphous Si₈₆Sr₁₄ oxynitride with 71% N", "family": "silicate glasses and oxynitrides", "design": {"base": "Si", "second": "Sr", "second_percent": 14, "third": null, "third_percent": 0, "fourth": null, "fourth_percent": 0, "nitrogen": 71}, "nominal_atomic_percent": {"N": 41.08, "O": 16.78, "Si": 36.25, "Sr": 5.9}, "method": "One cell of this glass, which learned potentials quenched from the melt and DFT then relaxed. One cell's values scatter about the glass's. Springs kept the hot anions from pairing. So fast a quench leaves more disorder than a real glass has, and the composition may really crystallise or unmix. VASP then calculated the cells in r²SCAN+rVV10 at one k-point, without spin. A cell counts as relaxed if no force is over 0.15 eV/Å. A learned potential proposes how the ions follow a strain or a field, and directions in which it slides are pinned. That can leave one cell's modulus a fifth too high. The moduli are Voigt's averages, an upper bound. Neighbours are counted within 1.32 times the cation's usual distance to its three nearest anions, and their means are over the cations. The mean bond length averages each kind of bond's median. The formation energy is from the elements' crystals and molecules, whose runs had their own cutoff and k-meshes, with no correction. The electrons' responses are plain r²SCAN's. The spectrum is of independent electrons on a finer mesh, with the empty bands raised by HSE06's shift. Tauc's line is fitted where α is 30,000 to 200,000 per cm, and no gap is given where it ends well below the cells' lowest transitions. The index is at 633 nm, from ε∞ in a finite field, with that spectrum's dispersion.", "check_against_measurements": {"summary": "Against measurements on dense films and bulk glasses of oxides and oxynitrides, this method's mean error, and its root-mean-square error in a change, were: density 1% low and 5% (45 cases); Young's modulus 18% low and 21% (29 cases); index 1% high and 3% (34 cases); dielectric constant κ 3% low and 37% (76 cases); Tauc gap 13% low and 23% (31 cases, and 1 with no value). Over amorphous materials of all sorts, they were 1% high and 2% for 50 bond lengths, and 1% high and 13% for 53 coordination numbers. No formation energy or thermal conductivity was compared.", "properties": {"density": {"bar": "met", "least_change_taken_as_resolved": "12%"}, "Young's modulus": {"bar": "missed, with an error in a change of 21% (23% among films), against a bar of 11% and 64% for predicting no change", "least_change_taken_as_resolved": "26%"}, "refractive index": {"bar": "missed, with an error in a change of 4.1% among films, against a bar of 3.5% and 19% for predicting no change", "least_change_taken_as_resolved": "7%"}, "dielectric constant κ": {"bar": "missed, with an error in a change of 37% (45% among films), against a bar of 15% and 90% for predicting no change", "least_change_taken_as_resolved": "45%"}, "Tauc gap": {"bar": "missed, with an error in a change of 23%, against a bar of 9% and 39% for predicting no change", "least_change_taken_as_resolved": "26%"}, "mean bond length": {"bar": "missed, with an error in a change of 2.7% among films, against a bar of 2% and 22% for predicting no change", "least_change_taken_as_resolved": "4%"}, "mean coordination number": {"bar": "missed, with an error in a change of 13% (15% among films), against a bar of 10% and 69% for predicting no change", "least_change_taken_as_resolved": "17%"}}}, "atoms_in_the_cell": {"N": 42, "O": 17, "Si": 37, "Sr": 6}, "density_g_per_cm3": 3.122, "youngs_modulus_gpa": 146.582, "mean_coordination": 4.349, "mean_bond_length_angstrom": 1.917, "formation_energy_ev_per_atom": -1.625, "static_dielectric_constant": 10.352, "refractive_index": 1.887, "tauc_gap_ev": 4.493, "bulk_modulus_gpa": 81.104, "shear_modulus_gpa": 61.138, "electronic_dielectric_constant": 3.466, "hse06_gap_between_levels_at_gamma_ev": 4.373, "failures": [], "structure_from_the_learned_potential": {"cubic_cell_side_angstrom": 10.901, "positions_angstrom": {"N": [[5.077, 4.53, 9.249], [2.717, 4.5, 0.089], [0.177, 8.077, 6.376], [1.552, 2.065, 9.677], [0.414, 10.505, 10.607], [5.881, 8.147, 4.839], [7.002, 10.35, 6.961], [7.748, 5.538, 9.644], [2.239, 2.242, 1.492], [4.971, 1.13, 8.293], [5.885, 6.974, 8.074], [0.978, 4.708, 8.857], [1.607, 4.97, 2.633], [3.982, 6.054, 3.958], [9.522, 9.484, 7.597], [4.528, 4.893, 6.686], [0.963, 6.756, 0.154], [1.51, 7.606, 2.971], [3.612, 6.841, 1.388], [7.17, 4.572, 7.374], [2.382, 6.362, 6.168], [3.232, 6.533, 9.274], [4.437, 2.501, 10.772], [7.017, 2.686, 9.599], [10.631, 8.72, 1.175], [7.339, 8.995, 9.459], [10.023, 3.586, 3.045], [10.775, 5.645, 4.943], [2.652, 9.643, 4.673], [7.158, 1.747, 2.838], [9.903, 0.668, 2.315], [8.292, 0.353, 9.449], [6.349, 5.015, 4.6], [1.364, 10.519, 7.924], [1.0, 1.801, 3.931], [5.344, 7.647, 10.842], [5.694, 0.169, 10.564], [9.784, 2.84, 9.108], [6.399, 2.224, 5.75], [4.468, 9.106, 8.872], [4.853, 10.718, 5.707], [1.493, 10.48, 2.311]], "O": [[5.402, 4.867, 1.009], [8.568, 2.048, 0.551], [7.217, 10.648, 4.403], [7.733, 10.447, 1.17], [8.418, 8.585, 5.304], [9.105, 1.685, 4.754], [2.767, 1.425, 5.845], [0.461, 8.218, 9.05], [2.889, 3.757, 4.875], [3.573, 0.961, 3.442], [6.204, 6.867, 2.526], [0.236, 3.776, 0.437], [3.072, 0.315, 10.164], [2.466, 8.813, 10.802], [0.876, 3.047, 6.434], [10.149, 6.153, 2.328], [8.694, 6.855, 7.247]], "Si": [[8.597, 1.971, 9.797], [10.9, 10.425, 1.379], [7.491, 1.421, 4.486], [1.304, 0.345, 9.399], [10.825, 4.999, 3.403], [6.172, 4.185, 6.044], [6.815, 4.251, 9.059], [1.79, 5.697, 9.934], [4.467, 10.647, 9.358], [2.739, 6.342, 2.764], [1.843, 9.206, 3.354], [9.367, 8.18, 6.517], [10.215, 1.999, 3.516], [4.558, 5.821, 8.258], [1.637, 3.903, 1.3], [0.306, 7.209, 1.669], [3.561, 7.633, 10.65], [3.382, 5.273, 5.417], [5.737, 6.572, 4.152], [1.748, 2.569, 5.237], [5.279, 6.537, 1.243], [4.369, 4.216, 10.752], [3.444, 0.202, 4.994], [5.656, 1.742, 9.809], [0.79, 8.61, 10.595], [2.835, 1.879, 10.819], [7.265, 10.358, 10.497], [0.322, 9.228, 7.777], [0.341, 3.378, 9.683], [7.481, 6.19, 8.086], [8.285, 1.025, 1.792], [5.789, 0.74, 6.74], [8.113, 10.064, 8.239], [0.859, 6.692, 5.713], [2.049, 1.142, 2.769], [6.954, 9.357, 5.446], [5.844, 8.206, 9.289]], "Sr": [[3.849, 8.467, 6.544], [2.925, 3.052, 7.801], [5.645, 9.886, 2.695], [5.094, 3.249, 3.134], [9.852, 4.235, 6.942], [8.745, 4.576, 0.983]]}}, "structure_relaxed_by_dft": {"cubic_cell_side_angstrom": 10.885, "positions_angstrom": {"N": [[5.065, 4.515, 9.23], [2.707, 4.487, 0.088], [0.196, 8.074, 6.359], [1.544, 2.063, 9.663], [0.41, 10.486, 10.59], [5.881, 8.13, 4.836], [6.99, 10.319, 6.944], [7.743, 5.533, 9.623], [2.235, 2.236, 1.494], [4.959, 1.117, 8.279], [5.88, 6.965, 8.055], [0.97, 4.704, 8.84], [1.603, 4.961, 2.638], [3.992, 6.022, 3.94], [9.518, 9.488, 7.569], [4.53, 4.876, 6.667], [0.954, 6.752, 0.153], [1.504, 7.589, 2.972], [3.614, 6.851, 1.393], [7.166, 4.565, 7.362], [2.394, 6.353, 6.146], [3.231, 6.521, 9.258], [4.432, 2.499, 10.766], [7.004, 2.681, 9.579], [10.6, 8.705, 1.174], [7.337, 8.986, 9.444], [9.996, 3.583, 3.047], [10.754, 5.644, 4.95], [2.625, 9.627, 4.685], [7.131, 1.755, 2.836], [9.878, 0.676, 2.317], [8.282, 0.357, 9.433], [6.367, 4.998, 4.593], [1.393, 10.499, 7.914], [0.99, 1.792, 3.931], [5.353, 7.634, 10.829], [5.681, 0.166, 10.558], [9.762, 2.85, 9.092], [6.396, 2.219, 5.75], [4.453, 9.077, 8.887], [4.841, 10.705, 5.695], [1.475, 10.465, 2.311]], "O": [[5.39, 4.858, 1.017], [8.548, 2.059, 0.552], [7.202, 10.633, 4.384], [7.72, 10.439, 1.174], [8.436, 8.575, 5.267], [9.087, 1.68, 4.758], [2.749, 1.416, 5.855], [0.46, 8.203, 9.032], [2.883, 3.738, 4.883], [3.564, 0.947, 3.441], [6.215, 6.858, 2.524], [0.233, 3.772, 0.435], [3.065, 0.32, 10.151], [2.461, 8.806, 10.793], [0.858, 3.034, 6.44], [10.13, 6.145, 2.339], [8.685, 6.861, 7.23]], "Si": [[8.581, 1.975, 9.782], [10.868, 10.409, 1.375], [7.471, 1.423, 4.48], [1.31, 0.343, 9.388], [10.803, 4.991, 3.413], [6.167, 4.165, 6.034], [6.804, 4.245, 9.047], [1.786, 5.693, 9.916], [4.457, 10.626, 9.35], [2.734, 6.331, 2.76], [1.833, 9.191, 3.354], [9.373, 8.176, 6.493], [10.193, 1.995, 3.518], [4.552, 5.81, 8.237], [1.632, 3.894, 1.308], [0.3, 7.202, 1.673], [3.572, 7.638, 10.622], [3.391, 5.256, 5.401], [5.751, 6.551, 4.145], [1.731, 2.557, 5.239], [5.277, 6.536, 1.248], [4.362, 4.21, 10.738], [3.423, 0.198, 5.001], [5.644, 1.739, 9.793], [0.784, 8.594, 10.584], [2.83, 1.887, 10.804], [7.257, 10.346, 10.483], [0.329, 9.224, 7.763], [0.338, 3.371, 9.664], [7.475, 6.185, 8.067], [8.264, 1.037, 1.795], [5.782, 0.733, 6.724], [8.109, 10.053, 8.223], [0.869, 6.683, 5.709], [2.037, 1.134, 2.768], [6.967, 9.337, 5.423], [5.848, 8.187, 9.278]], "Sr": [[3.861, 8.453, 6.533], [2.923, 3.053, 7.784], [5.612, 9.876, 2.69], [5.062, 3.231, 3.123], [9.826, 4.232, 6.932], [8.762, 4.61, 0.951]]}}, "run_times": ["melt and quench on the learned potential PET-MAD-S 1.6 (with VASP's single points, to correct its pressure), 6 runs (102 atoms): 3,586 to 8,202 s each on 4 vCPUs (AMD EPYC, Intel Xeon).", "r²SCAN+rVV10 relaxation in VASP, 6 runs (102 atoms): 415 to 620 s each on 16 vCPUs (AMD EPYC).", "r²SCAN response to a field in VASP, 4 runs (102 atoms): 1,119 to 3,056 s each on 16 vCPUs (AMD EPYC).", "r²SCAN+rVV10 force constants in VASP, 4 runs (102 atoms): 362 to 670 s each on 16 vCPUs (AMD EPYC, Intel Xeon).", "r²SCAN+rVV10 elastic constants in VASP, 6 runs (102 atoms): 590 to 950 s each on 16 vCPUs (AMD EPYC, Intel Xeon).", "HSE06 levels in VASP, 4 runs (102 atoms): 102 to 177 s each on 16 vCPUs (AMD EPYC, Intel Xeon).", "r²SCAN optical spectrum in VASP, 4 runs (102 atoms): 405 to 576 s each on 16 vCPUs (AMD EPYC, Intel Xeon)."]}